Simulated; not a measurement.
{"formula": "BaMo3O10", "space_group": "P2_1/c", "property": "point defect", "of": {"defect": "Ba vacancy"}, "method": {"name": "HSE06 supercell at one k-point, with the atoms held where r²SCAN left them after a search in PBEsol, and corrected for its size", "program": "VASP 6.6.1, with our DFT code for the band gap and the permittivities, and pydefect 0.10.1 for the correction"}, "notes": ["Charges from +4 to −2 were calculated, in a supercell of 112 atoms whose images lie 10.4 Å apart. There, at one mean-value k-point, away from Γ, VASP relaxed 65 defect structures with PBEsol, and then, with r²SCAN, the best at each charge that the defect held. A relaxation stops, often at its first step in the second functional, once it is predicted to gain under 4 meV more in the first or 8 meV in the second, and that gain is counted. One that runs out of steps may have up to 50 meV left. The size correction (after Kumagai and Oba) uses a static permittivity of 10 to 39 by axis.", "Each charge's spin was chosen at a k-point that splits degenerate levels, and in PBEsol unless another came close there, so a higher one may be the true one. Only the nearest neighbours are listed, so longer bonds may be left out.", "The remaining notes are on the crystal's structure and ground state.", "The gap in r²SCAN is typically 20 to 30% too narrow, by our tests."], "caution": "Some of these results are doubtful; see the notes after them.", "structure": {"cell": {"a": 7.064, "b": 7.571, "c": 15.137, "beta": 106.35}, "sites": [["Ba", "4e", 0.1779, 0.1278, 0.3165], ["Mo", "4e", 0.2818, 0.137, 0.6002], ["Mo", "4e", 0.3296, 0.6473, 0.6348], ["Mo", "4e", 0.3479, 0.6276, 0.4148], ["O", "4e", 0.1069, 0.1468, 0.6607], ["O", "4e", 0.111, 0.6113, 0.6617], ["O", "4e", 0.1466, 0.1297, 0.4877], ["O", "4e", 0.189, 0.6152, 0.3066], ["O", "4e", 0.1961, 0.6359, 0.4909], ["O", "4e", 0.3439, 0.6128, 0.1195], ["O", "4e", 0.3663, 0.1205, 0.1149], ["O", "4e", 0.4332, 0.6394, 0.9157], ["O", "4e", 0.4318, 0.1128, 0.929], ["O", "4e", 0.4954, 0.135, 0.7577]], "relaxed_in": "r²SCAN", "starting_structure": "a calculated one from the Alexandria database"}, "values": {"host_band_gap_eV": 3.76, "stable_charges": [4, 3, 2, -2], "transition_levels": [{"charges": "+4/+3", "above_valence_band_eV": 0.28, "below_conduction_band_eV": 3.49}, {"charges": "+3/+2", "above_valence_band_eV": 1.29, "below_conduction_band_eV": 2.47}, {"charges": "+2/-2", "above_valence_band_eV": 1.81, "below_conduction_band_eV": 1.95}]}, "ground_state": {"method": "r²SCAN", "program": "our DFT code", "energy_above_hull_meV_per_atom": 6, "magnetic_order": "none"}, "notes_on_the_results": {"notes": ["VASP then ran HSE06 on eight of the defect's structures and on the perfect cell, with the atoms held. Those are the states that were stable in r²SCAN or might become so, and the hybrid hasn't tested any other charge. The valence-band top is the perfect cell's highest level, moved by r²SCAN's step from its k-point to the true top, and the gap of 3.8 eV is HSE06's by our DFT code.", "As the Fermi level rises through the gap, the defect's charge goes from +4 to +3, then +2, then −2. (+4/+3) lies 0.28 eV above the valence-band top and 3.49 eV below the conduction-band bottom. (+3/+2) lies 1.29 eV above the valence-band top and 2.47 eV below the conduction-band bottom. (+2/−2) lies 1.81 eV above the valence-band top and 1.95 eV below the conduction-band bottom. It takes more than one electron at once (negative U), and there the charge +1 lies 0.34 eV higher, 0 lies 0.52 eV higher and −1 lies 0.67 eV higher.", "Counting from the valence-band top, the study from r²SCAN's energies, in the same gap, has (+4/+3) at 0.50 eV; (+3/+2) at 1.28 eV; (+2/−2) at 1.71 eV.", "At a charge of −2, its 10 nearest O (at first 2.66 to 3.24 Å away) move by up to 0.2 Å outwards. At a charge of +2, with two unpaired electrons and 97% of the atoms' spin on two O, one O atom nearby moves 1.4 Å towards the site, and then has 1 O at 1.22 Å, while one other O atom moves 0.9 Å towards the site. At a charge of +3, with one unpaired electron and 94% of the atoms' spin on two O, one O atom nearby moves 2.8 Å, into the empty site, and then has 2 O at 1.27 to 1.51 Å. At a charge of +4, one O atom nearby moves 2.8 Å, into the empty site, and then has 2 O at 1.24 to 1.36 Å.", "At a charge of +4, HSE06 leaves a force of 2.3 eV/Å, net of any in the perfect cell, on an atom, so that state might gain up to some tenths of an eV by relaxing.", "At a charge of 0 or above, the vacancy's holes can bond the anions around it in many ways. So further starting structures brought those anions together, or moved one towards the empty site. The most promising new structures, if any, were also relaxed in r²SCAN, and count where it finds them clearly lower. A still lower one isn't ruled out. That near the valence-band top, and at so high a charge, (+4/+3) may not lie in the gap at all, given the error of the correction for the cell's size.", "In the study in r²SCAN, the last hole at a charge of +4 is bound hardly more deeply, if at all, than one that traps itself in the perfect crystal, which gains 0.75 eV with its self-interaction avoided. So it may belong or pass to the host, and that charge may not be stable. In such a compound of Mo, HSE06's gap may be too wide as well as too narrow, and the levels' depths err with it."], "on_the_method": {"known_error": "This sort of defect wasn't checked systematically, but donors' levels deeper than 0.1 eV were 0.3 eV from measured ones on average, and anion vacancies' 0.5 eV."}}, "run_times": {"this_property": ["Our DFT code, r²SCAN single point (56 atoms, 18 k-points): 12 s on 16 vCPUs (AMD EPYC).", "Our DFT code, HSE06 single point with band energies (56 atoms, 18 k-points, bands at 2 k-points): 11 min on 32 vCPUs (AMD EPYC).", "Our DFT code, r²SCAN single point with band energies (56 atoms, 24 k-points, bands at 4 k-points): 20 s on 16 vCPUs (AMD EPYC).", "Our DFT code, r²SCAN DFPT Γ-point phonons, permittivity and Born charges with their ground state (56 atoms, 24 k-points, further k-points of its own for the field's response): 6.3 min on 16 vCPUs (AMD EPYC).", "pydefect, finite-size charge corrections, 68 runs: 2 to 13 s each on 4 vCPUs, summing to 3.6 min.", "Its runs, timed or not, include those on the perfect crystal, and the semilocal search for the defect's structures."]}}